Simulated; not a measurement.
{"formula": "Na3NpO4(OH)2·2H2O", "space_group": "P2_1/c", "property": "lattice thermal conductivity", "of": {"temperature_K": 300}, "method": {"name": "the phonons' Boltzmann equation with three-phonon, four-phonon and isotope scattering, and wave-like tunnelling between branches, on forces from r²SCAN", "program": "The DFT code, phono3py 4.13 and FourPhonon 1.3, with our own scripts for the force constants", "known_error": "In our tests near 300 K, some in PBEsol, crystals that were too anharmonic for this method or had imaginary modes came out at 0.3 to 4 times the measured value."}, "notes": ["An element's sites are numbered in the order in which the structure lists them.", "Np is taken as one isotope, and the defects that radioactive decay leaves in a real crystal, which lower its conductivity, are left out.", "Wavevectors q are in the reciprocal axes of the conventional cell.", "The vibrations are calculated without spin–orbit coupling, which can shift them with such heavy atoms.", "We haven't tested the vibrations of any compound of Np, Pu, Am or Cm against measurement.", "The remaining notes are on the crystal's structure and ground state.", "Where empty 5f levels set the gap, that in r²SCAN can be far narrower than a hybrid functional's, and we haven't tested it against measurement.", "With spin–orbit coupling a gap in r²SCAN is usually too narrow, so it needn't be nearer the real one than the gap without."], "caution": "Some of these results are doubtful; see the notes after them.", "values": {"conductivity_W_per_m_K": null}, "structure": {"cell": {"a": 7.804, "b": 7.725, "c": 6.798, "beta": 113}, "sites": [["Na", "2a", 0, 0, 0], ["Na", "4e", 0.3599, 0.1779, 0.9035], ["Np", "2c", 0, 0, 0.5], ["O", "4e", 0.1231, 0.2154, 0.5424], ["O", "4e", 0.158, 0.561, 0.2832], ["O", "4e", 0.2258, 0.5914, 0.8725], ["O", "4e", 0.474, 0.0526, 0.2484], ["H", "4e", 0.2098, 0.7152, 0.8406], ["H", "4e", 0.3807, -0.008, 0.2913], ["H", "4e", 0.4121, 0.5669, 0.1202]], "relaxed_in": "r²SCAN", "starting_structure": "a measured one from the Crystallography Open Database"}, "ground_state": {"method": "r²SCAN", "program": "dft", "energy_above_hull_meV_per_atom": 5, "magnetic_order": "none"}, "notes_on_the_results": {"notes": ["The conductivity isn't settled, since at 300 K the calculated widths of its phonons are on average 22.4% of their frequencies, counting none as over 100%, and we trust this perturbation theory only up to 8%. Without four-phonon scattering, whose calculated rates are unsure once they are so high, the mean width would be 9.8%. The fitted force constants give no imaginary phonon.", "The solution itself came to 0.84 W/(m K), as a mean over directions. That and the figures below may be far off, and count as no values. In our tests, crystals that were too anharmonic mostly came out at 0.4 to 0.9 times their measured conductivities, but CuI at 4 times. The force constants were fitted to the forces in 70 randomly displaced supercells, with Born charges found by perturbation theory with r²SCAN.", "By direction, the solution came to 0.86 W/(m K) along a, 0.71 along b and 0.81 along c, and its principal values are 0.71, 0.72 and 1.09. The lowest lies along b.", "The heat capacity is 2.45 MJ/(m³ K). In displacements as large as classical thermal motion's, the cubic forces are 19% of the harmonic ones. The strongest bonds set that figure, which says little of a loosely held atom. Over all the modes, most of which carry little heat, the phonons' widths are on average 22.4% of their frequencies, and would be 9.8% without four-phonon scattering. Four-phonon collisions make 37% of the scattering of those that carry the heat.", "Half of the heat is carried by phonons below 65 cm⁻¹, and nine tenths below 403, in a spectrum that reaches 3487 and whose widest gap runs from 1710 to 2991. Half is carried by free paths of over 0.58 nm, in modes that hold 2.9% of the heat capacity. Half is carried by phonons that are faster than 1.5 km/s, and half by those that live longer than 0.39 ps. These medians follow whichever modes still carry the heat, so more scattering can raise them.", "By frequency, in steps of 100 cm⁻¹ from zero, the shares of the heat are 55, 11, 14, 9, 4 and 3%, with 4% above 600. By branch, counted from the lowest at each wavevector, the first 6 carry 19, 11, 6, 11, 5 and 1%, and the other 102 together 46%.", "These are the 8 modes with the largest shares of the heat on this mesh of 125 wavevectors, each with its number of equivalent wavevectors, its frequency, speed and lifetime, and their joint share: branch 1 at q = (1/5, 1/5, 0), ×4, 24 cm⁻¹, 1.9 km/s, 2.4 ps, 3.0%; branch 1 at q = (0, 0, 1/5), ×2, 19 cm⁻¹, 1.7 km/s, 4.3 ps, 2.9%; branch 4 at q = (0, 0, 1/5), ×2, 44 cm⁻¹, 3.8 km/s, 0.86 ps, 2.8%; branch 1 at q = (1/5, 1/5, −1/5), ×4, 28 cm⁻¹, 1.9 km/s, 1.6 ps, 2.1%; branch 4 at q = (0, 1/5, 1/5), ×4, 51 cm⁻¹, 3.1 km/s, 0.51 ps, 1.7%; branch 2 at q = (2/5, 1/5, 0), ×4, 39 cm⁻¹, 2.8 km/s, 0.80 ps, 1.7%; branch 1 at q = (0, 1/5, 0), ×2, 13 cm⁻¹, 1.5 km/s, 3.7 ps, 1.7%; branch 2 at q = (1/5, 1/5, 0), ×4, 29 cm⁻¹, 2.1 km/s, 1.0 ps, 1.6%. The modes nearest Γ also stand for the longer waves that the mesh misses, so their shares, and those of the lowest frequencies, depend on the mesh. The four-phonon rates are sampled at random, so the lifetime and share of a mode that is scattered mostly that way can be far off.", "It would be 22% higher without four-phonon scattering, the same with one isotope of each element, and the same by relaxation times, which treat every collision as resisting the flow. Tunnelling between modes gives 82% of it, or 0.68 W/(m K), which is left out of the shares of the heat above. Our own correction for the longest sound waves, which phono3py's mesh samples poorly, gives 2% of the conductivity. In grains of 100 nm, whose walls scatter every phonon, it is 0.84 W/(m K), or 100% as much. That includes 0.68 W/(m K) of tunnelling, which was calculated again with the walls' scattering added to the modes' widths. Of the heat in those grains, tunnelling aside, half is carried below 66 cm⁻¹ and nine tenths below 404, and the lowest three branches carry 36%. With tunnelling, the conductivity within such a grain is 0.85 W/(m K) along a, 0.70 along b and 0.81 along c. Tunnelling isn't calculated again for the mean values without four-phonon scattering and with one isotope of each element, but is held at 0.68 W/(m K).", "By the fitted force constants, the lowest optical mode at Γ is 37 cm⁻¹, with 53% of its kinetic energy on O (37% on O4) and 40% on Np; and the lowest mode of the waves that double the cell, at q = (1/2, 0, 0), is 23 cm⁻¹, moving the atoms mostly along b, with 65% of its kinetic energy on Np and 25% on O. Under 40 cm⁻¹ the fit can be off by tens of cm⁻¹, and can hide a weak instability. A mode can be low because its atoms are heavy, so these shares needn't show which atom is held most loosely.", "At 300 K its phonons are strongly damped. Heat then also shifts their frequencies, which is left out, and can change the value by a third or more. The widths and the four-phonon share may be too high, and the conductivity too low, since the crystal has stiff bonds, with phonons up to 3487 cm⁻¹, and where such bonds swing, as in a molecular ion, this method can overstate four-phonon scattering. Hydrogen's zero-point motion is large, and its effect on the force constants is left out. In our test, r²SCAN gave LiH 1.5 times its measured conductivity, and NaH 3 times a pressed pellet's.", "A separate calculation of its harmonic spectrum, by frozen waves, found no imaginary mode at its own wavevectors."]}, "run_times": {"this_property": ["Drawing of randomly displaced supercells: 5 s on 4 vCPUs (Intel Xeon).", "r²SCAN single point, 74 runs: from 51 s (144 atoms, 4 k-points) to 7.0 min (180 atoms, 9 k-points) on 16 vCPUs (AMD EPYC), summing to 2.8 h.", "r²SCAN DFPT permittivity and Born charges with their ground state (36 atoms, 48 k-points, 4×4×4 k-mesh for the field's response in a reduced basis): 4.8 min on 16 vCPUs (AMD EPYC).", "phono3py and FourPhonon, phonon Boltzmann transport with three-phonon scattering and randomly sampled four-phonon processes, after a fit of force constants to given forces (36 atoms, 125 three-phonon q-points): 11 min on 16 vCPUs (AMD EPYC).", "Together these used 49 vCPU-hours."]}}